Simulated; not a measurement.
{"formula": "Mg2NbMoO6", "space_group": "R3", "property": "a calculation that gave no result", "of": {"calculation": "magnetocrystalline anisotropy", "settings": {"functional": "r2SCAN", "self-consistent": false}}, "method": {"name": "magnetocrystalline anisotropy, for the crystal as relaxed in r²SCAN+U (U = 2.7 eV on Mo)", "program": "our DFT code"}, "notes": ["The remaining notes are on the crystal's structure and ground state.", "In r²SCAN+U, our DFT code puts Mo₂O₃, of which our lists have no measured sample, 0.2 eV per Mo below a mixture of Mo and MoO₂, with the metal at its fitted energy. VASP, whose U acts on other orbitals, puts it 0.1 eV above. So the energy of a reaction in which trivalent Mo changes its valence is unsure by a few tenths of an eV per Mo, which can bear on the energy above the hull.", "The gap in r²SCAN+U may be too narrow, but a U on Mo or W can also open a gap in a crystal that is really a metal.", "r²SCAN+U can choose the wrong magnetic order, or give one to a crystal that really has none."], "structure": {"cell": {"a": 5.221, "c": 14.099}, "sites": [["Mg", "3a", 0, 0, 0], ["Mg", "3a", 0, 0, 0.4951], ["Nb", "3a", 0, 0, 0.2046], ["Mo", "3a", 0, 0, 0.7033], ["O", "9b", 0.0283, 0.3408, 0.2715], ["O", "9b", 0.0401, 0.6699, 0.7758]], "relaxed_in": "r²SCAN+U (U = 2.7 eV on Mo)", "starting_structure": "a calculated one from the Alexandria database"}, "ground_state": {"method": "r²SCAN+U", "program": "our DFT code", "energy_above_hull_meV_per_atom": 30, "magnetic_order": "antiferromagnetic"}, "notes_on_the_results": {"notes": ["The anisotropy is not settled, since the spins' response to spin–orbit coupling could not be solved in second variation. Self-consistent runs, which don't need that response, weren't made."]}, "run_times": {"this_calculation": ["Our DFT code, r²SCAN single point with force-theorem magnetic anisotropy, stopped by an error (20 atoms, 49 k-points, spin-polarised): 21 s on 16 vCPUs (AMD EPYC).", "Our DFT code, r²SCAN single point (20 atoms, 49 k-points, spin-polarised): 18 s on 4 vCPUs (AMD EPYC).", "pymatgen, Ewald sums of magnetic dipoles: 1 s on 4 vCPUs (Intel Xeon).", "Together these used 6.9 vCPU-minutes."]}}